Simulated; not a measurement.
{"material": "amorphous SiO₂/largely crystalline HfO₂ with an oxide layer of 75% Ga and 25% Ba", "family": "dipole layers between amorphous silica and largely crystalline hafnia", "design": {"dopant": "Ga", "codopant": "Ba", "share": 25}, "added_cations_1e14_per_cm2": {"Ba": 1.81, "Ga": 5.44}, "method": "Learned potentials made this structure. NEP89 quenched the two films, and PET-MAD relaxed them, and then, with every mass set to 25 u, melted the middle of the stack at 5000 K, held it at 3200 K for 4.5 ps, cooled it to 1400 K in 9 ps and then to 100 K, and relaxed it. r²SCAN at 500 eV (PAW, Γ point, dipole correction) then relaxed it for up to 12 steps, towards 0.12 eV/Å. Atoms tagged 0 stayed where the potentials put them, and those tagged 2 moved as one body. The undoped stacks' and crystalline oxides' values were calculated beforehand in the DFT code, with the same PAW files. A threshold shift is the vacuum step of a blank, which is the same stack with a layer of HfO₂, less this stack's.", "check_against_measurements": "This method missed its check: for six elements, differences between mean shifts were 0.32 V off, where 0.25 was allowed and predicting no change gives 0.44. That supports a large change's direction, and not its size. The other quantities are unchecked. No measured shift was compared for Ba. No measured shift was compared for Ga.", "limits": "There is no silicon channel, gate metal or fixed charge, and the layer was put at the interface by hand. The potentials have no explicit long-range electrostatics. PET-MAD's energies favour large dipoles more than r²SCAN's do, so it probably exaggerates differences between layers. The slab's free faces can set its gap. The melt's height is fixed by an assumed volume for each oxide, which the added thickness mostly repeats.", "note": "This is one small glass. Its step scatters from glass to glass by 0.6 to 1.2 V, depending on the layer, so only the mean of many is a prediction. A state's shares are as the DFT code divides it among the atoms, and another division would give other shares.", "zero_of_the_shifts": "The blank only adds HfO₂ to HfO₂, which should shift nothing, yet its vacuum step lies 0.26 ± 0.05 V from that of the stack with no layer, for an unknown cause. So the zero of these shifts is unsure by about that much, and those from the blank were mostly more negative than the measured ones.", "threshold_shift_of_all_cells_V": {"mean": -0.39, "standard_error": 0.079, "cells": 128, "mean_from_the_stack_with_no_layer": -0.126}, "r2SCAN": {"vacuum_step_hafnia_less_silica_eV": -1.233, "slab_gap_eV": 3.997, "highest_filled_state_shares": {"O": 0.91, "Si": 0.04, "Hf": 0.0, "Ga": 0.0, "Ba": 0.04}, "lowest_empty_state_shares": {"O": 0.56, "Si": 0.02, "Hf": 0.24, "Ga": 0.16, "Ba": 0.01}, "threshold_shift_V": -0.057, "largest_force_left_eV_per_angstrom": 1.138, "dopants": {"Ba": {"effective_coordination_number": 5.08, "oxygen_bond_angstrom": 2.681, "share_of_its_oxygens_on_Si": 0.67, "share_of_its_oxygens_on_Hf": 0.33}, "Ga": {"effective_coordination_number": 4.2, "oxygen_bond_angstrom": 1.876, "share_of_its_oxygens_on_Si": 0.32, "share_of_its_oxygens_on_Hf": 0.68}}, "Si_O_Si_bridges": 43, "oxygens_on_one_Si": 10, "O_O_bonds": 0}, "structure_from_the_learned_potentials": {"cell_angstrom": [10.5, 10.5, 29.0], "elements": "O Si O Si O O O Si Si Si Si O O O O O O O Si O O O O O O O O Si Si O O O Si Si Si Si O O O O O Si O Si Si O O Si O O O Si Si Si O O Si O O O O O O O O O O Si Si O O Si O O O Hf Hf O O O O Hf Hf O O Hf O O O Hf Hf O Hf O O O O O O Hf Hf Hf O Hf Hf O O O O O O O O O Hf Hf Hf O O O O Hf Hf O O O Hf O O Hf O Hf Hf O Hf O O O O Hf O O O O O O Ga O O O Ba Ga O O Ba Ga O O O Ga Ga Ga O", "tags": "0001110010001000011100110010001011000011000011100001111111001111101111101221112211222212211111211122221112111111111222212222221111212121221222221111111111111111111", "positions_angstrom": [[5.39, 8.342, 5.881], [2.246, 3.444, 5.965], [2.34, 6.485, 7.949], [0.583, 9.044, 11.222], [9.073, 5.45, 10.694], [6.096, 9.763, 12.228], [1.194, 2.421, 5.247], [0.856, 8.887, 6.464], [7.68, 4.851, 10.078], [4.861, 2.137, 6.58], [2.404, 6.354, 6.32], [0.125, 1.775, 7.572], [9.875, 9.24, 10.172], [1.341, 10.381, 6.026], [5.27, 7.155, 8.197], [6.27, 3.005, 6.592], [5.158, 4.375, 8.44], [3.165, 3.898, 10.08], [2.244, 1.056, 11.029], [3.923, 8.72, 12.914], [3.773, 2.955, 5.672], [7.704, 4.504, 8.475], [8.713, 10.42, 12.765], [6.141, 4.021, 12.978], [3.962, 6.274, 5.951], [1.108, 8.76, 8.061], [1.812, 8.224, 10.448], [6.443, 4.4, 7.444], [5.823, 9.786, 6.495], [7.312, 9.922, 5.906], [7.706, 0.261, 10.415], [1.628, 7.661, 5.725], [8.575, 2.41, 16.061], [6.418, 3.005, 11.732], [0.986, 2.712, 8.552], [5.941, 8.342, 9.052], [6.418, 5.698, 6.452], [5.719, 9.681, 8.124], [1.184, 0.004, 11.651], [10.437, 8.431, 12.586], [4.353, 1.982, 8.131], [0.433, 1.247, 6.069], [5.031, 0.62, 6.021], [8.786, 10.09, 6.459], [9.41, 9.225, 13.632], [4.97, 8.497, 10.382], [3.686, 0.26, 11.111], [1.553, 7.498, 8.963], [9.752, 8.802, 6.196], [9.444, 0.815, 5.607], [1.853, 4.984, 5.63], [2.483, 3.966, 11.57], [0.063, 5.169, 10.196], [4.592, 9.489, 11.624], [10.252, 9.965, 14.792], [2.257, 2.374, 12.031], [7.357, 0.269, 11.996], [5.244, 2.689, 10.635], [0.121, 3.906, 9.2], [8.699, 10.322, 8.074], [7.52, 8.325, 9.424], [6.494, 5.777, 10.539], [9.036, 2.743, 17.636], [0.359, 6.514, 9.388], [1.707, 1.656, 9.618], [2.088, 3.343, 7.564], [1.098, 4.804, 11.396], [8.476, 9.662, 9.51], [4.458, 3.201, 9.297], [7.685, 3.404, 10.84], [6.793, 1.66, 12.53], [5.295, 6.881, 6.595], [5.545, 9.857, 15.295], [7.791, 0.541, 23.748], [7.463, 9.291, 21.935], [4.822, 5.575, 19.614], [5.727, 0.969, 16.626], [0.708, 7.538, 20.109], [10.232, 0.546, 23.698], [4.934, 9.297, 21.739], [7.492, 3.708, 15.907], [2.341, 0.267, 18.539], [1.1, 4.041, 22.224], [2.54, 4.04, 23.75], [4.981, 7.546, 23.697], [8.937, 5.791, 23.324], [6.174, 4.128, 20.023], [7.791, 4.041, 23.753], [2.214, 2.291, 21.936], [10.035, 2.2, 19.491], [7.322, 7.592, 18.333], [5.584, 7.435, 15.558], [7.557, 4.063, 18.309], [6.109, 0.567, 20.14], [2.541, 0.54, 23.75], [7.659, 1.068, 16.069], [2.437, 9.711, 15.69], [8.696, 7.861, 19.715], [7.463, 2.292, 21.937], [3.685, 5.79, 23.325], [3.686, 9.29, 23.324], [6.35, 4.043, 22.225], [8.123, 8.314, 14.063], [10.049, 5.903, 19.604], [10.054, 9.385, 19.631], [2.213, 9.291, 21.936], [3.543, 5.736, 17.976], [5.749, 7.474, 19.989], [0.331, 7.38, 15.626], [0.923, 4.15, 20.025], [0.944, 0.491, 20.101], [8.89, 3.914, 19.821], [8.979, 0.553, 19.5], [3.57, 0.603, 20.099], [4.9, 2.11, 19.598], [1.1, 0.541, 22.225], [8.937, 2.292, 23.326], [10.232, 4.046, 23.694], [10.186, 2.298, 21.74], [8.558, 5.858, 18.199], [7.792, 7.541, 23.75], [1.101, 7.541, 22.222], [8.936, 9.291, 23.324], [2.541, 7.54, 23.748], [10.185, 9.3, 21.738], [10.184, 5.8, 21.739], [4.895, 9.433, 19.627], [3.634, 3.815, 19.619], [0.807, 5.608, 17.981], [2.079, 4.068, 18.362], [2.213, 5.79, 21.936], [3.921, 8.682, 14.924], [6.35, 7.541, 22.224], [1.957, 4.401, 15.843], [6.35, 0.54, 22.224], [3.093, 6.765, 15.386], [7.463, 5.79, 21.938], [10.232, 7.546, 23.695], [6.091, 5.796, 17.937], [3.686, 2.29, 23.326], [4.936, 2.297, 21.742], [4.981, 4.045, 23.697], [4.982, 0.543, 23.696], [4.934, 5.8, 21.74], [0.581, 9.674, 17.852], [6.086, 9.308, 18.027], [7.051, 8.731, 15.541], [5.03, 2.053, 15.176], [3.98, 1.287, 17.759], [6.202, 2.485, 18.038], [1.434, 1.71, 14.745], [4.762, 6.107, 16.586], [9.765, 2.489, 15.047], [3.293, 9.03, 18.557], [6.412, 6.683, 12.714], [0.651, 9.066, 16.116], [1.282, 2.228, 18.134], [3.241, 4.664, 12.81], [4.858, 4.809, 15.283], [3.178, 4.988, 14.575], [1.348, 6.139, 16.296], [6.039, 3.481, 14.756], [8.236, 8.392, 16.828]]}, "structure_after_r2SCAN": {"cell_angstrom": [10.5, 10.5, 29.0], "elements": "O Si O Si O O O Si Si Si Si O O O O O O O Si O O O O O O O O Si Si O O O Si Si Si Si O O O O O Si O Si Si O O Si O O O Si Si Si O O Si O O O O O O O O O O Si Si O O Si O O O Hf Hf O O O O Hf Hf O O Hf O O O Hf Hf O Hf O O O O O O Hf Hf Hf O Hf Hf O O O O O O O O O Hf Hf Hf O O O O Hf Hf O O O Hf O O Hf O Hf Hf O Hf O O O O Hf O O O O O O Ga O O O Ba Ga O O Ba Ga O O O Ga Ga Ga O", "tags": "0001110010001000011100110010001011000011000011100001111111001111101111101221112211222212211111211122221112111111111222212222221111212121221222221111111111111111111", "positions_angstrom": [[5.39, 8.342, 5.881], [2.246, 3.444, 5.965], [2.34, 6.485, 7.949], [0.567, 9.006, 11.177], [9.112, 5.409, 10.743], [6.046, 9.783, 12.299], [1.194, 2.421, 5.247], [0.856, 8.887, 6.464], [7.747, 4.815, 10.067], [4.861, 2.137, 6.58], [2.404, 6.354, 6.32], [0.125, 1.775, 7.572], [9.88, 9.242, 10.115], [1.341, 10.381, 6.026], [5.27, 7.155, 8.197], [6.27, 3.005, 6.592], [5.158, 4.375, 8.44], [3.169, 3.806, 10.018], [2.225, 0.995, 11.014], [3.964, 8.624, 13.057], [3.773, 2.955, 5.672], [7.704, 4.504, 8.475], [8.705, 10.266, 12.676], [6.395, 4.021, 12.679], [3.962, 6.274, 5.951], [1.108, 8.76, 8.061], [1.838, 8.246, 10.423], [6.443, 4.4, 7.444], [5.823, 9.786, 6.495], [7.312, 9.922, 5.906], [7.63, 0.182, 10.383], [1.628, 7.661, 5.725], [8.667, 1.611, 15.728], [6.581, 2.923, 11.506], [0.986, 2.712, 8.552], [5.941, 8.342, 9.052], [6.418, 5.698, 6.452], [5.719, 9.681, 8.124], [1.138, -0.03, 11.665], [10.378, 8.279, 12.453], [4.353, 1.982, 8.131], [0.433, 1.247, 6.069], [5.031, 0.62, 6.021], [8.786, 10.09, 6.459], [9.333, 9.021, 13.509], [5.015, 8.475, 10.43], [3.638, 0.159, 11.175], [1.553, 7.498, 8.963], [9.752, 8.802, 6.196], [9.444, 0.815, 5.607], [1.853, 4.984, 5.63], [2.533, 3.898, 11.509], [0.096, 5.147, 10.23], [4.557, 9.397, 11.736], [10.249, 9.605, 14.701], [2.279, 2.323, 12.0], [7.342, 0.185, 11.968], [5.317, 2.604, 10.544], [0.121, 3.906, 9.2], [8.699, 10.322, 8.074], [7.528, 8.277, 9.378], [6.526, 5.663, 10.55], [9.159, 1.969, 17.266], [0.382, 6.507, 9.436], [1.688, 1.61, 9.607], [2.088, 3.343, 7.564], [1.161, 4.758, 11.396], [8.465, 9.627, 9.484], [4.487, 3.178, 9.268], [7.842, 3.264, 10.613], [6.92, 1.651, 12.461], [5.295, 6.881, 6.595], [5.424, 9.745, 15.365], [8.105, -0.123, 23.312], [7.777, 8.627, 21.498], [5.16, 4.932, 19.217], [5.638, 1.066, 16.06], [1.046, 6.86, 19.693], [10.546, -0.118, 23.261], [5.249, 8.633, 21.302], [7.436, 2.794, 15.616], [2.528, -0.373, 17.868], [1.415, 3.376, 21.787], [2.854, 3.375, 23.314], [5.296, 6.881, 23.26], [9.251, 5.127, 22.887], [6.508, 3.494, 19.651], [8.105, 3.376, 23.316], [2.528, 1.626, 21.5], [10.318, 1.518, 19.087], [7.767, 6.886, 17.867], [5.852, 7.321, 15.571], [7.836, 3.432, 17.974], [6.36, -0.08, 19.708], [2.855, -0.124, 23.313], [7.704, 0.247, 15.755], [2.327, 9.476, 15.696], [9.01, 7.059, 19.367], [7.778, 1.628, 21.5], [4.0, 5.126, 22.888], [4.001, 8.625, 22.887], [6.665, 3.378, 21.789], [8.043, 8.217, 14.049], [10.4, 5.217, 19.18], [10.262, 8.707, 19.265], [2.527, 8.627, 21.499], [3.877, 5.171, 17.66], [6.077, 6.832, 19.531], [0.576, 6.743, 15.191], [1.257, 3.446, 19.589], [1.25, -0.176, 19.63], [9.21, 3.273, 19.406], [9.238, -0.113, 19.141], [3.862, -0.164, 19.396], [5.077, 1.462, 19.235], [1.414, -0.123, 21.788], [9.251, 1.627, 22.889], [10.546, 3.382, 23.258], [10.5, 1.634, 21.303], [8.95, 5.144, 17.674], [8.106, 6.876, 23.313], [1.415, 6.877, 21.785], [9.251, 8.626, 22.888], [2.855, 6.875, 23.312], [10.499, 8.636, 21.302], [10.499, 5.136, 21.302], [5.288, 8.787, 19.079], [3.929, 3.196, 19.254], [1.176, 4.94, 17.608], [2.438, 3.348, 17.916], [2.528, 5.125, 21.499], [3.959, 8.432, 15.207], [6.665, 6.877, 21.788], [2.326, 3.859, 15.551], [6.664, -0.124, 21.787], [3.356, 6.346, 15.288], [7.778, 5.126, 21.501], [10.546, 6.882, 23.258], [6.444, 5.15, 17.551], [4.0, 1.626, 22.889], [5.25, 1.632, 21.305], [5.295, 3.381, 23.26], [5.296, -0.122, 23.26], [5.249, 5.135, 21.304], [0.862, 8.851, 17.602], [6.69, 8.678, 17.724], [7.32, 8.895, 15.758], [4.898, 2.074, 14.587], [3.958, 1.122, 17.227], [6.358, 1.91, 17.744], [1.507, 1.239, 14.503], [5.062, 5.841, 16.348], [9.753, 1.891, 14.655], [3.89, 8.571, 17.559], [6.322, 6.662, 12.758], [0.372, 8.386, 15.901], [1.411, 1.567, 17.654], [3.451, 4.605, 12.61], [5.306, 4.708, 14.916], [3.564, 4.542, 14.388], [1.664, 5.624, 15.992], [6.257, 3.248, 14.276], [8.84, 8.015, 16.628]]}, "run_times": ["melt and quench of 2 cells with the learned potential PET-MAD, 64 runs (163 atoms): 2,168 to 7,586 s each on 4 vCPUs (AMD EPYC, Intel Xeon).", "r²SCAN relaxation, 128 runs (163 atoms): 116 to 710 s each on 16 vCPUs (AMD EPYC, Intel Xeon).", "HSE06 single point, 4 runs (163 atoms): 454 to 679 s each on 16 vCPUs (AMD EPYC)."]}